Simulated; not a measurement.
{"formula": "CaCuP2O7", "space_group": "P2_1/c", "property": "relaxed structure and ground state", "method": {"name": "r²SCAN", "program": "dft", "in_general": "The crystal is relaxed with density functional theory in a plane-wave PAW code, using r²SCAN, a meta-GGA functional, with spin. DFT starts from a learned potential's guess (PET-MAD or PET-OMat) where that lies near the starting structure, and from the starting structure too where the guess goes far. A few collinear magnetic orders are tried wherever a moment survives, and the relaxation keeps the starting symmetry unless such an order lowers it. All this is at 0 K, for perfectly ordered crystals, without zero-point energy, spin–orbit coupling, a Hubbard U or long-range dispersion forces."}, "structure": {"cell": {"a": 5.233, "b": 8.035, "c": 13.256, "beta": 111.72}, "sites": [["Ca", "4e", 0.0126, 0.1786, 0.2242], ["Cu", "4e", 0.3163, 0.64, 0.6109], ["P", "4e", 0.3265, 0.2011, 0.0148], ["P", "4e", 0.4108, 0.0277, 0.6643], ["O", "4e", 0.1158, 0.1851, 0.9018], ["O", "4e", 0.1782, 0.0434, 0.7054], ["O", "4e", 0.2517, 0.1021, 0.0995], ["O", "4e", 0.3108, 0.1059, 0.5455], ["O", "4e", 0.3303, 0.6229, 0.7657], ["O", "4e", 0.3738, 0.6653, 0.4716], ["O", "4e", 0.498, 0.6496, 0.1547]], "relaxed_in": "r²SCAN", "starting_structure": "a measured one from the Crystallography Open Database", "before_relaxation": {"space_group": "P2_1/c", "cell": {"a": 5.21, "b": 8.057, "c": 13.285, "beta": 111.73}, "sites": [["Ca", "4e", 0.0114, 0.1772, 0.2236], ["Cu", "4e", 0.3122, 0.6406, 0.6102], ["P", "4e", 0.3276, 0.202, 0.016], ["P", "4e", 0.4125, 0.028, 0.6648], ["O", "4e", 0.1157, 0.1867, 0.9033], ["O", "4e", 0.1818, 0.045, 0.7071], ["O", "4e", 0.2519, 0.1021, 0.0995], ["O", "4e", 0.3106, 0.1067, 0.5465], ["O", "4e", 0.3269, 0.6207, 0.7653], ["O", "4e", 0.3735, 0.6662, 0.4715], ["O", "4e", 0.4934, 0.6492, 0.1542]]}}, "values": {"volume_Å3_per_atom": 11.77, "density_g_per_cm3": 3.56, "formation_energy_eV_per_atom": -2.419, "cohesive_energy_eV_per_atom": 5.39, "band_gap_eV": 1.57, "least_direct_gap_eV": 1.57, "magnetic_order": "antiferromagnetic", "net_spin_moment_μB_per_formula_unit": 0.0, "largest_atomic_spin_moment_μB": 0.72}, "measured": ["Measured at an unlisted temperature: a = 5.210 Å, b = 8.057 Å, c = 13.285 Å and β = 111.73° (Riou and Goreaud, Acta Crystallographica C, 1990; COD 1001428). The relaxed volume is the same. In the measured cell, the relaxed fractional coordinates put every atom within 0.03 Å of its measured place."], "notes_on_the_results": {"notes": ["Relaxed CaCuP₂O₇: space group P2_1/c, 44 atoms in the primitive cell, 11.77 Å³ per atom, 3.56 g/cm³", "Neighbours: Ca has 8 O at 2.39 to 2.87 Å [1 more O at 3.31 Å]. Cu has 5 O at 1.92 to 2.23 Å [distorted CuO₅ square pyramid]. P1 and P2 have 4 O at 1.50 to 1.61 Å. O1 has 1 P at 1.50 Å, 1 Cu at 2.23 Å and 1 Ca at 2.47 Å. O2 has 1 P at 1.51 Å and 2 Ca at 2.39 and 2.44 Å. O3, O6 and O7 have 1 P at 1.52 to 1.54 Å, 1 Cu at 1.92 to 1.99 Å (P–O–Cu 114 to 136°) and 1 Ca at 2.48 to 2.64 Å. O4 has 2 P at 1.59 and 1.61 Å (127° apart). O5 has 1 P at 1.53 Å, 1 Cu at 2.03 Å (P–O–Cu 110°) and 2 Ca at 2.44 and 2.87 Å. The shortest Ca–Cu distance is 3.56 Å.", "Formation energy: −2.419 eV per atom, from fcc Ca (space group Fm-3m), fcc Cu (space group Fm-3m), black P (space group Cmce; measured enthalpies usually start from red P or else from white P, which lies higher) and O₂ molecules.", "Magnetism: antiferromagnetic, with no net moment. Spins are parallel out to 5.23 Å, and opposed in all of the Cu–Cu pairs at 5.31 Å and in none at 6.77 Å. The spins form (001) layers 2.7 to 3.4 Å apart, two up and two down. The moments within atomic spheres, whose radii are about 0.4 of each atom's shortest bond and so grow with it, are Cu ±0.72, O3 ±0.05, O5 ±0.04, O6 ±0.06, O7 ±0.05 μB.", "This is the lowest state found from 14 collinear starts. On the structure relaxed from parallel spins, rougher runs with fewer k-points give the states these energies in meV per Cu, by the share of Cu–Cu pairs that are opposed: this order (none at 4.18 Å, none at 4.65 Å and all at 5.31 Å), −0.8; all at 4.18 Å, none at 4.65 Å and all at 5.31 Å, −0.8; none at 4.18 Å, none at 4.65 Å and half at 5.31 Å, −0.4; all at 4.18 Å, none at 4.65 Å and half at 5.31 Å, −0.4; parallel, 0. With the full k-points, and relaxed only where that promised a gain, this state lies 0.8 meV per Cu below parallel spins. Relaxing this order promised next to no gain, so its structure is the one to which the parallel start relaxed. The list leaves out further states, from −0.2 up.", "Band gap (r²SCAN): 1.57 eV, direct, at the zone-boundary point k = (0.5, 0.5, −0.5). The valence bands are as high at the zone-boundary point k = (0.5, 0.5, 0), to within 0.01 eV. The conduction bands are as low at the zone-boundary point k = (0.5, 0, −0.5), to within 0.01 eV. Here k is in the reciprocal axes of the conventional cell."]}, "run_times": {"this_calculation": ["The learned potential PET-MAD, first guess at the structure, which DFT may not use (44 atoms): 16 s on 4 vCPUs (Intel Xeon).", "r²SCAN single point, 20 runs (spin-polarised): from 6 s (44 atoms, 12 k-points, light settings) to 89 s (44 atoms, 72 k-points) on 16 vCPUs, summing to 7.8 min.", "r²SCAN single point (44 atoms, 12 k-points, light settings): 18 s on 4 vCPUs (Intel Xeon).", "r²SCAN relaxation (44 atoms, 24 k-points, spin-polarised, 8 steps): 23 s on 16 vCPUs (AMD EPYC).", "r²SCAN single point with band energies, 2 runs (44 atoms, 72 k-points, spin-polarised): 2.2 min (bands at 66 k-points) and 2.2 min (bands at 79 k-points) on 16 vCPUs (Intel Xeon).", "Together these used 3.4 vCPU-hours."]}}